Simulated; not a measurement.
{"formula": "Cd5OS4", "space_group": "I-4m2", "property": "electronic permittivity and Born charges", "method": {"name": "HSE06 perturbation theory, with the ions held, on the structure from r²SCAN", "program": "dft", "known_error": "In our tests of HSE06 on 19 crystals without moments, the electronic permittivity was typically 2% from the measured one, and at worst 35% too low."}, "notes": ["Those differ slightly, which adds to the error of any difference between the runs, and can by itself fail a check.", "The indices and the reflectance, at normal incidence, hold well below the gap and above the vibrations, and the polarisability is by Clausius and Mossotti's relation. A single permittivity is a mean over directions, and the single index and the reflectance follow from the mean electronic permittivity. The principal indices are listed lowest first, and the birefringence is their spread.", "Tensors have x along a and y in the plane of a and b, and a Born tensor is that of the atom at its site's listed position, with a row for each direction of the field. An element's sites are numbered in the structure's order.", "The structure's stability wasn't tested in HSE06.", "The remaining notes are on the crystal's structure and ground state.", "The gap of an oxide of Zn, Cd, In or tetravalent Sn in r²SCAN is often half the real one."], "caution": "Some of these results are doubtful; see the notes after them.", "values": {"electronic_permittivity": 5.26, "refractive_index": 2.29, "principal_refractive_indices": [2.286, 2.286, 2.308], "birefringence": 0.022, "reflectance_below_the_gap": 0.154, "electronic_polarisability_Å3_per_formula_unit": 32.4, "electronic_permittivity_tensor": [[5.23, 0, 0], [0, 5.23, 0], [0, 0, 5.33]], "born_charges_e": [{"site": "Cd1", "mean": 2.19, "tensor": [[2.16, 0, 0], [0, 2.16, 0], [0, 0, 2.24]]}, {"site": "Cd2", "mean": 2.32, "tensor": [[2.25, 0, 0], [0, 2.45, 0], [0, 0, 2.26]]}, {"site": "Cd3", "mean": 2.19, "tensor": [[2.17, 0, 0], [0, 2.18, 0], [0, 0, 2.2]]}, {"site": "O", "mean": -2.55, "tensor": [[-2.75, 0, 0], [0, -2.75, 0], [0, 0, -2.15]]}, {"site": "S1", "mean": -2.19, "tensor": [[-2.17, 0, 0], [0, -2.17, 0], [0, 0, -2.23]]}, {"site": "S2", "mean": -2.14, "tensor": [[-1.95, 0, 0], [0, -2.19, 0], [0, 0, -2.28]]}]}, "structure": {"cell": {"a": 4.093, "c": 27.639}, "sites": [["Cd", "2a", 0, 0, 0], ["Cd", "4e", 0, 0, 0.2165], ["Cd", "4e", 0, 0, 0.3913], ["O", "2c", 0, 0.5, 0.25], ["S", "4f", 0, 0.5, 0.0543], ["S", "4f", 0, 0.5, 0.6627]], "relaxed_in": "r²SCAN", "starting_structure": "a calculated one, made by putting other elements into a structure from the Materials Project or the Crystallography Open Database and relaxing it with the learned potential PET-OMat"}, "ground_state": {"method": "r²SCAN", "program": "dft", "energy_above_hull_meV_per_atom": 48, "magnetic_order": "none"}, "notes_on_the_results": {"notes": ["The field's k-mesh was a little too coarse. So HSE06's response is corrected by two thirds of the change that r²SCAN shows from that mesh to a converged one, since HSE06's electronic permittivity changed by about that share in our tests. Uncorrected, the mean electronic permittivity is 5.15.", "Where the gap without exact exchange is narrow or closed, as it is here, HSE06's electronic permittivity can be far off."]}, "run_times": {"this_property": ["HSE06 single point (10 atoms, 49 k-points): 20 s on 16 vCPUs (AMD EPYC).", "HSE06 DFPT permittivity and Born charges with their ground state (10 atoms, 49 k-points): 10 min on 32 vCPUs (AMD EPYC).", "r²SCAN DFPT permittivity and Born charges with their ground state (10 atoms, 49 k-points): 3.2 min on 4 vCPUs (AMD EPYC).", "r²SCAN DFPT permittivity and Born charges with their ground state (10 atoms, 128 k-points, further k-points of its own for the field's response): 92 s on 16 vCPUs (AMD EPYC).", "Together these used 6.1 vCPU-hours."]}}